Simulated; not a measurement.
{"formula": "TlPbI2Br", "space_group": "Cmcm", "property": "refractive index and optical absorption", "method": {"name": "r²SCAN with spin–orbit coupling, by independent particles, with the shift that would give HSE06's gap without the coupling, and without excitons, local fields or phonons", "program": "dft", "known_error": "In our tests it missed 15 measured gaps of compounds of Tl, Pb or Bi by 0.4 eV on average, mostly too low, and eight refractive indices were 4% too high."}, "notes": ["Each transition is smeared by 0.1 eV, which limits how well an onset is placed.", "If this is a halide perovskite, its gap with the coupling is far too narrow: in our tests by 0.5 eV with germanium, and in static cubic cells by 1.1 to 2.1 with tin and 1.5 with lead.", "The remaining notes are on the crystal's structure and ground state.", "Without spin–orbit coupling, the gap in r²SCAN+rVV10 of a halide of Tl or Pb is typically about 10% too narrow.", "With spin–orbit coupling a gap in r²SCAN+rVV10 is usually too narrow, so it needn't be nearer the real one than the gap without."], "structure": {"cell": {"a": 4.602, "b": 14.974, "c": 11.135}, "sites": [["Tl", "4c", 0, 0.2665, 0.25], ["Pb", "4a", 0, 0, 0], ["I", "8f", 0, 0.356, 0.5591], ["Br", "4c", 0, 0.923, 0.25]], "relaxed_in": "r²SCAN+rVV10", "starting_structure": "a calculated one from the Alexandria database"}, "values": {"refractive_index_at_long_wavelengths": 2.52, "electronic_permittivity": 6.33, "refractive_index_at_589_nm": 2.85, "refractive_index_at_589_nm_by_polarisation": {"along a": 3.01, "along b": 2.89, "along c": 2.65}, "birefringence_at_long_wavelengths": 0.212, "birefringence_at_589_nm": 0.367, "abbe_number": null, "onset_of_direct_absorption_at_1_per_μm_eV": 2.32, "onset_above_band_gap_eV": 0.18, "onset_of_direct_absorption_at_10_per_μm_eV": 2.78, "direct_absorption_at_589_nm_per_μm": 0, "efficiency_of_an_ideal_solar_cell_0.5_μm_thick_by_direct_absorption_percent": 15.9}, "ground_state": {"method": "r²SCAN+rVV10", "program": "dft", "energy_above_hull_meV_per_atom": 3, "magnetic_order": "none"}, "notes_on_the_results": {"notes": ["Every transition is moved up by 0.33 eV, which without the coupling would make the least direct gap 3.03 eV, as in HSE06. The coupling narrows r²SCAN's least direct gap by 0.89 eV, to 1.81 eV, which the shift makes 2.14 eV. It narrows r²SCAN's band gap by 0.87 eV, and the same change turns the 3.01 eV in HSE06 into 2.14 eV.", "Some polarisation reaches 1 per μm at 2.20 eV, and at 2.39 eV all of them do, a spread of 0.19 eV. By axis, it is first reached at 2.39 eV along a, 2.20 eV along b and 2.38 eV along c.", "Up to 9 eV, the mean ε₂, smoothed by 0.1 eV, has peaks of 7.8 at 3.6 eV and 9.0 at 4.4 eV.", "The mean index rises by 0.4057 from 656 to 486 nm, for an Abbe number of 4.6, which doesn't count, since the crystal absorbs at or near those wavelengths.", "Sunlight (AM1.5G) offers 11.7 mA/cm² above the band gap of 2.14 eV, of which a film 500 nm thick on a mirror, with no reflection at its front, absorbs 9.4. With only the radiative loss of a perfect absorber with that gap, a film's efficiency would be 15.9%.", "Without the coupling, by the same functional and shift, absorption would reach 1 per μm at 3.19 eV, which is 0.18 eV above its band gap of 3.01 eV; the spread between polarisations would be 0.30 eV; the index at 589 nm would be 2.60; the Abbe number would be 9.6; a film's efficiency would be 3.1%."]}, "run_times": {"this_property": ["r²SCAN single point, 2 runs (10 atoms): 11 s (24 k-points) and 15 s (120 k-points) on 4 vCPUs (Intel Xeon).", "r²SCAN single point with band energies, 2 runs (10 atoms, 24 k-points): 20 s (bands at 16 k-points) and 29 s (bands at 50 k-points) on 4 vCPUs (Intel Xeon).", "HSE06 single point with band energies (10 atoms, 24 k-points, bands at 6 k-points): 63 s on 16 vCPUs (Intel Xeon).", "r²SCAN+SOC single point with band energies (10 atoms, 24 k-points, with a search for the band edges over many further k-points): 14 s on 16 vCPUs (Intel Xeon).", "r²SCAN+SOC single point with independent-particle optics (10 atoms, 81 k-points, 2,187-point k-mesh for the optics, 266 bands): 17 min on 16 vCPUs (Intel Xeon).", "r²SCAN single point with independent-particle optics (10 atoms, 81 k-points, 2,187-point k-mesh for the optics, 133 bands): 1.7 min on 16 vCPUs (Intel Xeon).", "r²SCAN single point with independent-particle optics (10 atoms, 48 k-points, 133 bands, k·p interpolation between the k-points): 2.0 min on 4 vCPUs (Intel Xeon).", "Together these used 5.6 vCPU-hours."]}}